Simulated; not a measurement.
{"formula": "AgCrTe4", "space_group": "P2/m", "property": "Bader charges", "method": {"name": "r²SCAN+rVV10, with Bader's analysis of the density", "program": "our DFT code", "known_error": "In our tests on over 100 crystals, our DFT code's and VASP's mean charges of an element differed by 0.01 e in the median, and by about 0.3 e at most, in perchlorates, where our DFT code's match a calculation with all the electrons."}, "notes": ["Sites are numbered by element in the order of the structure's list, and are given only where an element's atoms differ by 0.05 e or more.", "A Bader charge is not an oxidation state: in a salt it's usually smaller, and in an alloy it also counts how the atoms share the space.", "Our own script averages the atoms' charges, and gives any maximum of the density on a bond between two like atoms of a non-metal or metalloid to those atoms.", "Electrons between the atoms, as in an electride, count as an atom's unless the density has a maximum there.", "The values leave out spin–orbit coupling.", "The remaining notes are on the crystal's structure and ground state.", "r²SCAN+rVV10 can give a metal moments that are too large, or that the real one lacks, and can choose the wrong order."], "values": {"mean_charges_e": {"Ag": 0.1, "Cr": 0.98, "Te": -0.27}, "charges_of_unlike_sites_e": {"Te1": -0.32, "Te2": -0.22}, "mean_basin_volumes_Å3": {"Ag": 20.4, "Cr": 12.4, "Te": 33.2}}, "structure": {"cell": {"a": 5.479, "b": 4.084, "c": 7.403, "beta": 91.35}, "sites": [["Ag", "1a", 0, 0, 0], ["Cr", "1f", 0, 0.5, 0.5], ["Te", "2m", 0.2933, 0, 0.3797], ["Te", "2n", 0.2275, 0.5, 0.8284]], "relaxed_in": "r²SCAN+rVV10", "starting_structure": "a calculated one, made by putting other elements into a structure from the Materials Project or the Crystallography Open Database and relaxing it with the learned potential PET-OMat"}, "ground_state": {"method": "r²SCAN+rVV10", "program": "our DFT code", "energy_above_hull_meV_per_atom": 32, "magnetic_order": "antiferromagnetic"}, "run_times": {"this_property": ["Our DFT code, r²SCAN+rVV10 single point with Bader charges (12 atoms, 294 k-points, spin-polarised): 74 s on 16 vCPUs (AMD EPYC)."]}}